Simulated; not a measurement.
{"formula": "Sr2TaVO6", "space_group": "P2_1/c", "property": "relaxed structure and formation energy", "method": {"name": "r²SCAN+U (U = 1 eV on V)", "program": "dft", "known_error": "On oxides and halides with a U in our tests, it missed measured formation enthalpies by 0.03 eV per atom and volumes by 1% on average. Its competing phases and elements may have used any of our builds. Put on one zero, their energies agreed within 0.13 meV per atom in nine of ten, but about one magnetic run in fifty ended in another state."}, "notes": ["A learned potential took the relaxation's first steps, and DFT finished it. No distortion of lower symmetry was looked for, except any that an order of spins or orbitals brings, so the crystal may be unstable against one.", "The values with spin–orbit coupling rest on a further run, with no atom moved and the spins started along c. All the others leave it out.", "The hull is built from a list of measured and predicted phases of these elements, in the same method. Most of those were relaxed by a learned potential and then loosely by DFT, which in a few left the potential's cell as it was.", "The energies of the metals with a U, and of O₂, F₂ and Cl₂, each have a shift that is fitted to measured formation enthalpies.", "A label such as O1 counts that element's sites, in the structure's order.", "The crystal's structure is within 0.1 Å of space group C2/m.", "The formation energy is relative to fcc Sr (ferromagnetic in r²SCAN, unlike the real metal; the moments lower that metal by about 8 meV per Sr atom), bcc Ta, V's fitted energy and O₂'s fitted energy.", "Its gap is called direct or indirect in the zone of the magnetic cell, which is twice as large as the crystal's primitive cell and folds its bands.", "In our tests on oxides, the gap in r²SCAN with a U missed measured ones by 0.5 eV on average, and was about as often too wide as too narrow.", "r²SCAN+U can choose the wrong magnetic order, or give one to a crystal that really has none."], "caution": "Some of these results are doubtful; see the notes after them.", "structure": {"cell": {"a": 5.646, "b": 5.62, "c": 9.67, "beta": 125.68}, "sites": [["Sr", "4e", 0.2483, 0.0015, 0.7503], ["Ta", "2a", 0, 0, 0], ["V", "2d", 0.5, 0, 0.5], ["O", "4e", 0.2188, 0.2524, 0.4762], ["O", "4e", 0.2292, 0.7483, 0.4773], ["O", "4e", 0.2949, 0.0009, 0.2504]], "relaxed_in": "r²SCAN+U (U = 1 eV on V)", "before_relaxation": {"source": "a calculated one from the Alexandria database", "space_group": "P2_1/c", "cell": {"a": 5.669, "b": 5.683, "c": 9.824, "beta": 125.24}, "sites": [["Sr", "4e", 0.2467, 0.0161, 0.7498], ["Ta", "2a", 0, 0, 0], ["V", "2d", 0.5, 0, 0.5], ["O", "4e", 0.2019, 0.2326, 0.4751], ["O", "4e", 0.2422, 0.7271, 0.4744], ["O", "4e", 0.2959, 0.0037, 0.247]]}}, "values": {"formation_energy_eV_per_atom": -3.248, "energy_above_hull_meV_per_atom": 0, "band_gap_eV": 1.36, "gap_is_direct": false, "least_direct_gap_eV": 1.41, "density_g_per_cm3": 6.7, "volume_Å3_per_atom": 12.46, "magnetic_order": "antiferromagnetic", "kind_of_order_is_decided_in_this_method": true, "net_moment_μB_per_formula_unit": 0.0, "formation_energy_with_spin_orbit_eV_per_atom": -3.247, "band_gap_with_spin_orbit_eV": 1.35, "dimensions_of_bonding": 3, "is_polar": false, "nearest_neighbours_Å": {"Ta–O": 1.96, "V–O": 1.98, "Sr–O": 2.58}, "neighbours": {"Sr": "12 O at 2.58 to 3.06 Å [SrO₁₂ cuboctahedron]", "Ta": "6 O (2 at 1.96, 2 at 1.98 and 2 at 2.00 Å) [TaO₆ octahedron]", "V": "6 O (2 at 1.98, 2 at 2.00 and 2 at 2.04 Å) [VO₆ octahedron]", "O1": "1 Ta at 1.96 Å, 1 V at 2.04 Å (Ta–O–V 169°) and 4 Sr at 2.66 to 2.95 Å", "O2": "1 V at 2.00 Å, 1 Ta at 2.00 Å (V–O–Ta 170°) and 4 Sr at 2.66 to 2.95 Å", "O3": "1 V at 1.98 Å, 1 Ta at 1.98 Å (V–O–Ta 165°) and 4 Sr at 2.58 to 3.06 Å"}, "shortest_distances_of_other_pairs_Å": {"Sr–V": 3.42, "Sr–Ta": 3.42, "Sr–Sr": 3.92, "Ta–V": 3.93}, "lowest_mixture_of_other_formulas": [{"formula": "Sr3Ta2VO9", "space_group": "P-3m1", "share_of_atoms": 0.75, "formation_energy_eV_per_atom": -3.286, "structure_is_from": "Alexandria"}, {"formula": "Sr3V2O8", "space_group": "R-3m", "share_of_atoms": 0.163, "formation_energy_eV_per_atom": -3.057, "structure_is_from": "the Materials Project"}, {"formula": "SrV2O4", "space_group": "Pmmn", "share_of_atoms": 0.087, "formation_energy_eV_per_atom": -2.745, "structure_is_by_analogy": true}], "energy_above_that_mixture_meV_per_atom": -46}, "notes_on_the_results": {"notes": ["Through its 12 O, Sr shares faces with 6 Sr, 4 Ta and 4 V, and corners with 12 Sr. Through its 6 O, Ta shares faces with 8 Sr, and corners with 6 V. Through its 6 O, V shares faces with 8 Sr, and corners with 6 Ta.", "Another structure of this formula, one from the Materials Project in space group I4/m, is level with the crystal, and has nearly the same volume.", "Occupations of the d shells' natural orbitals, out of 1 for each spin, with U = 1 eV on V: V, majority 0.97, 0.96, 0.27, 0.22, 0.16 and minority 0.22, 0.20, 0.12, 0.09 × 2.", "The electrons with a U may settle in several states, and this is the lowest that a search found in this cell.", "The search for the ground state also went on from the structure and moments of another calculation of this crystal, which had ended lower than its usual starts, and whose times aren't counted here."]}, "run_times": {"relaxation_and_ground_state": ["The learned potential PET-OMat, first guess at the structure, which DFT may not use (20 atoms): 12 s on 4 vCPUs (AMD EPYC).", "r²SCAN+U single point, 5 runs (20 atoms): from 11 s (36 k-points, light settings) to 39 s (36 k-points, spin-polarised) on 4 vCPUs (AMD EPYC), summing to 2.2 min.", "r²SCAN+U single point, 11 runs (spin-polarised): from 11 s (20 atoms, 36 k-points) to 30 s (40 atoms, 18 k-points, light settings) on 16 vCPUs (AMD EPYC), summing to 3.7 min.", "r²SCAN+U search for the lowest filling of the orbitals, 2 runs (20 atoms, 12 k-points, spin-polarised, light settings): 1.7 to 2.0 min each on 4 vCPUs (AMD EPYC).", "r²SCAN+U search for the lowest filling of the orbitals, 2 runs (40 atoms, spin-polarised, light settings): 14 s (9 k-points) and 23 s (8 k-points) on 16 vCPUs.", "r²SCAN+U relaxation, 6 runs (spin-polarised): from 30 s (20 atoms, 36 k-points, 9 steps) to 3.0 min (40 atoms, 16 k-points, 17 steps) on 16 vCPUs (AMD EPYC), summing to 7.5 min.", "r²SCAN+U single point, 4 runs (40 atoms, spin-polarised): from 7 s (12 k-points, light settings) to 4.5 min (75 k-points) on 16 vCPUs (Intel Xeon), summing to 6.0 min.", "r²SCAN+U relaxation, 4 runs (40 atoms, spin-polarised): from 87 s (16 k-points, 8 steps) to 4.7 min (75 k-points, 2 steps) on 16 vCPUs (Intel Xeon), summing to 13 min.", "r²SCAN+U single point with band energies, 3 runs (40 atoms, spin-polarised): from 34 s (18 k-points, bands at 12 k-points) to 3.3 min (75 k-points, bands at 43 k-points) on 16 vCPUs (Intel Xeon), summing to 6.6 min.", "r²SCAN+U+SOC single point with band energies (40 atoms, 18 k-points, bands at 12 k-points): 4.6 min on 16 vCPUs (Intel Xeon).", "Together these used 12 vCPU-hours."]}}